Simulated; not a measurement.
{"formula": "Zn3PBr2Cl", "space_group": "Pm", "property": "electric field gradients and quadrupole couplings", "method": {"name": "r²SCAN+rVV10", "program": "dft", "known_error": "In our tests on 74 crystals, 83 quadrupole couplings of various elements lay typically 10% from the measured ones, and within 25% four times in five, though small ones can be far off."}, "notes": ["The gradients are for atoms at rest. Vzz is the tensor's principal value of largest size. A coupling is the size of eQVzz/h, for the isotope's tabulated quadrupole moment Q (Stone, IAEA, INDC(NDS)-0833, 2021). A site's number counts its element's sites in the structure's order.", "The remaining notes are on the crystal's structure and ground state.", "The gap in r²SCAN+rVV10 is typically 20 to 30% too narrow, by our tests."], "caution": "Some of these results are doubtful; see the notes after them.", "values": {"sites": {"Zn1": {"Vzz_1e21_V_per_m2": -8.16, "asymmetry": 0.28, "isotope": "67Zn", "quadrupole_coupling_size_MHz": 24.1, "highest_NQR_line_MHz": 7.11}, "Zn2": {"Vzz_1e21_V_per_m2": -8.38, "asymmetry": 0.31, "isotope": "67Zn", "quadrupole_coupling_size_MHz": 24.7, "highest_NQR_line_MHz": 7.28}, "Zn3": {"Vzz_1e21_V_per_m2": -12.9, "asymmetry": 0.36, "isotope": "67Zn", "quadrupole_coupling_size_MHz": 38.0, "highest_NQR_line_MHz": 11.1}, "P": {"Vzz_1e21_V_per_m2": -1.34, "asymmetry": 0.97}, "Br1": {"Vzz_1e21_V_per_m2": -19.1, "asymmetry": 0.07, "isotope": "79Br", "quadrupole_coupling_size_MHz": 143, "highest_NQR_line_MHz": 71.4}, "Br2": {"Vzz_1e21_V_per_m2": -16.3, "asymmetry": 0.11, "isotope": "79Br", "quadrupole_coupling_size_MHz": 122, "highest_NQR_line_MHz": 61.1}, "Cl": {"Vzz_1e21_V_per_m2": -11.2, "asymmetry": 0.86, "Vzz_axis": "along b", "isotope": "35Cl", "quadrupole_coupling_size_MHz": 22.1, "highest_NQR_line_MHz": 12.3}}}, "structure": {"cell": {"a": 6.469, "b": 3.983, "c": 6.819, "beta": 91.1}, "sites": [["Zn", "1a", 0, 0, 0], ["Zn", "1a", 0.4886, 0, 0.737], ["Zn", "1b", 0.0393, 0.5, 0.5706], ["P", "1a", 0.1397, 0, 0.6987], ["Br", "1b", 0.1242, 0.5, 0.2018], ["Br", "1b", 0.639, 0.5, 0.5498], ["Cl", "1a", 0.6482, 0, 0.04]], "relaxed_in": "r²SCAN+rVV10", "starting_structure": "a calculated one, made by putting other elements into a structure from the Materials Project or the Crystallography Open Database and relaxing it with the learned potential PET-OMat"}, "ground_state": {"method": "r²SCAN+rVV10", "program": "dft", "energy_above_hull_meV_per_atom": 0, "magnetic_order": "none"}, "notes_on_the_results": {"notes": ["By Löwdin's projections, Cl's p orbital along the axis of Vzz holds 1.98 electrons, and the two across it 1.84 each on average. These counts move charge from anions to cations, so they compare only between sites with like neighbours, and to about 0.03 electron. In our tests an imbalance of under 0.2 electron followed the gradient poorly.", "Where the asymmetry is near 1, Vzz's sign and axis say little."]}, "run_times": {"this_property": ["r²SCAN+rVV10 single point with electric field gradients (7 atoms, 216 k-points): 43 s on 4 vCPUs (Intel Xeon).", "r²SCAN+rVV10 single point (7 atoms, 216 k-points): 47 s on 4 vCPUs (Intel Xeon).", "Together these used 6.0 vCPU-minutes."]}}